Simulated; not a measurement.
{"formula": "BiNb3O9", "space_group": "P2_1/m", "property": "spin–orbit splittings at the band edges", "method": {"name": "r²SCAN with spin–orbit coupling", "program": "dft", "known_error": "In our tests on 11 semiconductors with no atom heavier than tellurium, r²SCAN's split-off energies were typically 5% under the measured ones (in Carrier and Wei, arXiv:cond-mat/0403409), while its gaps are usually too narrow, and its spin splittings have had only one test against measurement (Sakano et al., arXiv:1205.3005)."}, "notes": ["The bands, and so the gap, were made self-consistent with spin–orbit coupling, with no atom moved.", "The crystal has an inversion, which with time reversal keeps every level twofold, so no band's spins are split.", "Coordinates of k are in the reciprocal axes of the conventional cell."], "values": {"r²SCAN_gap_without_the_coupling_eV": 2.64, "r²SCAN_gap_with_the_coupling_eV": 2.59, "valence_top_at": "zone-boundary point k = (0.5, 0, 0)", "conduction_bottom_at": "zone-boundary point k = (0, 0, 0.5)", "valence_spin_splitting_meV": 0, "valence_spin_splitting_coefficient_α_eV_Å": 0, "conduction_spin_splitting_meV": 0, "conduction_spin_splitting_coefficient_α_eV_Å": 0}, "structure": {"cell": {"a": 5.379, "b": 7.533, "c": 8.259, "beta": 92.17}, "sites": [["Bi", "2e", 0.0384, 0.25, 0.4396], ["Nb", "2a", 0, 0, 0], ["Nb", "4f", 0.4756, 0.0073, 0.701], ["O", "2e", 0.0887, 0.25, 0.9833], ["O", "2e", 0.3471, 0.25, 0.6593], ["O", "2e", 0.4348, 0.25, 0.3108], ["O", "4f", 0.1556, 0.5569, 0.7885], ["O", "4f", 0.2651, 0.5386, 0.4662], ["O", "4f", 0.3201, 0.552, 0.1214]], "relaxed_in": "r²SCAN", "starting_structure": "a calculated one from the Alexandria database"}, "ground_state": {"method": "r²SCAN", "program": "dft", "energy_above_hull_meV_per_atom": 13, "magnetic_order": "none"}, "notes_on_the_results": {"notes": ["Without the coupling, neither edge is a threefold level that lies clear of the other bands, so no split-off energy is given.", "The remaining notes are on the crystal's structure and ground state.", "Without spin–orbit coupling, a wide gap in r²SCAN of an oxide of Bi is typically within about 10% of the measured edge of absorption."]}, "run_times": {"this_property": ["r²SCAN+SOC single point with band energies (26 atoms, 24 k-points, with a search for the band edges over many further k-points): 25 s on 16 vCPUs (AMD EPYC)."]}}